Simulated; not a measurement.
{"material": "Ti on In₂AsP(001)", "family": "semiconductors under one contact", "design": {"semiconductor": "In2AsP", "face": "(001)", "contact": "Ti"}, "name": "Ti on In₂AsP(001)", "semiconductor": "In2AsP", "semiconductor_face": "(001)", "contact": "Ti", "contact_structure": "hcp", "contact_space_group": "P6_3/mmc", "spin": "none, so any magnetic order is left out", "terminating_element": null, "segregated_element": null, "method": "Periodic cells of alternating semiconductor and contact, each with two interfaces and its own orientation of the contact, which takes the strain. The learned potential PET-MAD chose each cell's endings and arrangement. Our DFT code then relaxed all but the semiconductor's middle in r²SCAN (PAW, 480 eV). A barrier joins r²SCAN's Fermi level to the bulk's HSE06 band edges through the electrostatic potential in that middle, with spin–orbit coupling in the valence edge. It and the interface energy are means of the cell's two interfaces. The interface energy is against the bulk semiconductor and the strained contact, whose strain energy is the learned potential's, at the chemical potentials given, which are in the middle of any range that is left free, and against the pure element for any added atoms. That with no reservoir has each cell at the potentials that favour it least, of those that the two crystals allow with the difference between the two mixed elements held as given. A relaxation has settled once its forces are under 0.12 eV/Å and the next step promises under 0.03 eV, or once they are under 0.35 eV/Å and two steps have gained under 0.03 eV.", "check_against_measurements": {"summary": "The calculated electron barriers were compared with 84 published values, for cleanly laid metals and a few silicides on 16 semiconductors, and their difference between two semiconductors under one contact was 0.42 eV off (root mean square), or 0.38 eV without two partly finished cases. Diamond, SiC, GaN and ZnO were then set aside, as their barriers had been 0.6 to 1.2 eV off in separate checks of changing the contact, and on the other eleven it was 0.30 eV off, against 0.58 eV for predicting none, with barriers that were 0.16 eV too low on average, and nearly 0.4 eV on ZnS, ZnTe and CdTe. The difference between two contacts on one III–V crystal was worse than predicting none, and so was that between two nitrides or other such compounds on Si or Ge. On Ge, counting a later comparison, six of the seven contacts that were calculated under 0.35 eV measure 0.49 to 0.60. The ordered alloys, InAs, GaSb, AlSb, AlP, BP, BAs, BeTe, CdSe, the polar faces of CdS, compound contacts on any of these but Si and Ge, hole barriers, interface energies and the effect of changing the face are unchecked.", "properties": {"electron barrier": {"bar": "missed, with an error in a change of 0.42 eV, against a bar of 0.40 and 1.50 for predicting no change, once two partly finished cases are counted", "least_change_taken_as_resolved": "0.45 eV"}}, "failed": {"a barrier's change between two contacts on one III–V crystal": "an error in a change of 0.22 eV, against a bar of 0.40 and 0.17 for predicting no change", "a barrier's change between two nitrides or other such compounds on Si or Ge": "an error in a change of 0.36 eV, against a bar of 0.40 and 0.26 for predicting no change"}}, "notes": ["arsenic's chemical potential is against its layers as r²SCAN relaxed them, which lie much further apart than in grey arsenic", "every interface is clean and at 0 K; the search lets the outer 3 to 4 Å of each crystal mix, which for a reactive metal can take up most or all of the contact, as that may be only 11 Å thick", "the search is short and can miss the lowest arrangement, and the barriers have no image lowering or band bending", "the k-mesh is shifted to leave out the zone's centre, so states at a band's very edge aren't sampled; a negative barrier means that the Fermi level lies in the band, and its size is rough", "VASP supplied the band edges' small steps from the k-mesh to the true extrema, and the spin–orbit shift", "the two mixed elements' chemical potentials differ as the energies of formation of InAs and InP do, or as nearly as the contact allows", "In₂AsP is an ordered crystal, which stands for the alloy with equal parts"], "caution": "Some of these results are doubtful; see the notes after them.", "electron_barrier_eV": -0.06, "hole_barrier_eV": 0.81, "hse06_band_gap_eV": 0.75, "interface_energy_J_per_m2": -1.23, "interface_energy_with_no_reservoir_J_per_m2": -0.96, "values_are": "means over the cells", "cells_without_a_result": 0, "barrier_standard_error_eV": 0.09, "barrier_standard_error_is": "from these cells' scatter", "chemical_potentials_against_the_elements_eV": {"In": -0.37, "As": -0.39, "P": -0.37, "Ti": 0.0}, "cells": [{"contact_face": "(10-10)", "contact_strains_percent": [2.3, -2.9], "area_angstrom2": 54.1, "formula": "As17In27P16Ti43", "electron_barrier_eV": 0.18, "hole_barrier_eV": 0.57, "interface_energy_J_per_m2": -1.32, "rough_electron_barriers_at_the_semiconductors_upper_and_lower_faces_from_the_field_in_its_middle_eV": [0.34, 0.02], "k_mesh": [6, 4, 1], "largest_force_eV_per_angstrom": 0.091, "relaxation_settled": true, "thickest_mixed_layer_angstrom": 3.8, "contact_atoms": 43, "contact_atoms_over_3.6_angstrom_from_the_semiconductors": 15, "structure_from_the_learned_potential": {"lattice_angstrom": [[4.247, 4.248, 0.0], [-8.495, 4.248, 0.0], [-3.958, -0.659, 42.497]], "species": ["Ti", "Ti", "Ti", "Ti", "P", "P", "Ti", "Ti", "Ti", "Ti", "Ti", "Ti", "As", "P", "In", "Ti", "P", "Ti", "In", "In", "As", "As", "As", "In", "In", "In", "P", "P", "P", "In", "In", "In", "As", "As", "As", "In", "In", "In", "P", "P", "P", "In", "In", "In", "As", "As", "As", "In", "In", "In", "P", "P", "P", "In", "In", "In", "As", "As", "As", "In", "In", "In", "P", "P", "P", "In", "In", "In", "As", "Ti", "As", "Ti", "Ti", "Ti", "As", "Ti", "Ti", "Ti", "As", "Ti", "Ti", "Ti", "Ti", "Ti", "Ti", "Ti", "Ti", "Ti", "Ti", "Ti", "Ti", "Ti", "Ti", "Ti", "Ti", "Ti", "Ti", "Ti", "Ti", "Ti", "Ti", "Ti", "Ti"], "cartesian_positions_angstrom": [[-3.963, 6.802, -18.219], [1.091, 5.68, -17.477], [-1.179, 3.622, -17.622], [-6.573, 4.317, -17.168], [0.226, 1.907, -16.449], [-4.748, 5.664, -16.236], [-2.287, 5.557, -15.844], [-4.768, 8.06, -15.858], [-4.266, 3.338, -15.622], [0.328, 4.152, -15.24], [-1.738, 2.05, -14.984], [-6.699, 6.018, -14.625], [-2.546, 7.697, -14.48], [2.321, 4.067, -13.916], [0.08, 6.243, -13.221], [-2.067, 4.203, -13.14], [-0.182, 2.53, -13.133], [0.016, 0.16, -12.63], [-4.817, 4.938, -12.394], [0.101, 4.303, -11.168], [-6.696, 4.253, -10.634], [-2.428, 4.233, -10.499], [2.559, 4.231, -10.485], [-2.143, 6.436, -8.994], [-6.36, 6.307, -8.982], [-2.11, 2.106, -8.944], [-4.247, 2.124, -7.501], [-4.247, 6.372, -7.501], [0.0, 2.124, -7.501], [-4.247, 4.248, -6.048], [0.0, 0.0, -6.048], [0.0, 4.248, -6.048], [-6.371, 4.248, -4.501], [2.124, 4.248, -4.501], [-2.124, 4.248, -4.501], [-2.124, 6.372, -2.952], [-6.371, 6.372, -2.952], [-2.124, 2.124, -2.952], [-4.247, 2.124, -1.5], [-4.247, 6.372, -1.5], [0.0, 2.124, -1.5], [-4.247, 4.248, -0.047], [0.0, 0.0, -0.047], [0.0, 4.248, -0.047], [-6.371, 4.248, 1.5], [2.124, 4.248, 1.5], [-2.124, 4.248, 1.5], [-2.124, 6.372, 3.048], [-6.371, 6.372, 3.048], [-2.124, 2.124, 3.048], [-4.247, 2.124, 4.501], [-4.247, 6.372, 4.501], [0.0, 2.124, 4.501], [-4.247, 4.248, 5.954], [0.0, 0.0, 5.954], [0.0, 4.248, 5.954], [-6.371, 4.248, 7.501], [2.124, 4.248, 7.501], [-2.124, 4.248, 7.501], [-2.154, 6.367, 9.043], [-6.338, 6.363, 9.05], [-2.122, 2.135, 9.058], [-0.046, 6.296, 10.483], [0.042, 2.105, 10.492], [-4.233, 6.414, 10.566], [-4.416, 4.192, 11.935], [0.419, 4.179, 11.985], [3.761, 4.3, 12.031], [-2.336, 2.787, 13.738], [2.118, 4.46, 14.328], [-6.006, 6.248, 14.564], [-0.942, 4.768, 14.751], [-4.281, 4.132, 14.756], [-0.051, 2.13, 14.792], [-2.142, 6.952, 14.765], [-2.908, 1.97, 16.184], [-4.201, 6.84, 16.268], [-6.438, 4.68, 16.523], [-1.037, 3.575, 16.974], [1.535, 3.324, 16.92], [-1.236, 6.338, 17.204], [-0.509, 0.977, 17.307], [-3.575, 4.369, 17.423], [-0.114, 4.537, 19.197], [-3.244, 7.612, 18.841], [-2.372, 2.389, 19.085], [-5.446, 5.856, 18.834], [2.616, 4.174, 19.748], [-4.904, 3.153, 19.832], [0.494, 1.836, 19.818], [-2.73, 5.079, 19.969], [0.784, 5.646, 21.574], [-6.554, 4.563, 21.718], [-1.188, 3.353, 21.654], [-4.395, 6.644, 21.385], [-0.802, 0.749, 22.33], [-3.764, 4.0, 22.489], [1.588, 3.084, 22.232], [-1.847, 6.157, 22.416], [-2.232, 2.281, 24.413], [-5.338, 5.624, 24.038], [-0.266, 4.459, 23.992], [-3.567, 7.732, 24.225]]}, "structure_relaxed_in_r2scan": {"lattice_angstrom": [[4.247, 4.248, 0.0], [-8.495, 4.248, 0.0], [-3.99, -0.66, 42.427]], "species": ["Ti", "Ti", "Ti", "Ti", "P", "P", "Ti", "Ti", "Ti", "Ti", "Ti", "Ti", "As", "P", "In", "Ti", "P", "Ti", "In", "In", "As", "As", "As", "In", "In", "In", "P", "P", "P", "In", "In", "In", "As", "As", "As", "In", "In", "In", "P", "P", "P", "In", "In", "In", "As", "As", "As", "In", "In", "In", "P", "P", "P", "In", "In", "In", "As", "As", "As", "In", "In", "In", "P", "P", "P", "In", "In", "In", "As", "Ti", "As", "Ti", "Ti", "Ti", "As", "Ti", "Ti", "Ti", "As", "Ti", "Ti", "Ti", "Ti", "Ti", "Ti", "Ti", "Ti", "Ti", "Ti", "Ti", "Ti", "Ti", "Ti", "Ti", "Ti", "Ti", "Ti", "Ti", "Ti", "Ti", "Ti", "Ti", "Ti"], "cartesian_positions_angstrom": [[-3.912, 6.769, -18.229], [1.072, 5.68, -17.421], [-1.138, 3.669, -17.602], [-6.557, 4.317, -17.169], [0.238, 1.91, -16.418], [-4.749, 5.675, -16.232], [-2.269, 5.604, -15.812], [-4.68, 8.05, -15.814], [-4.201, 3.416, -15.515], [0.322, 4.135, -15.172], [-1.731, 2.023, -14.955], [-6.672, 6.006, -14.581], [-2.508, 7.686, -14.397], [2.354, 4.032, -13.926], [0.036, 6.28, -13.171], [-2.068, 4.188, -13.214], [-0.181, 2.498, -13.112], [0.032, 0.124, -12.583], [-4.774, 4.993, -12.361], [0.05, 4.302, -11.17], [-6.675, 4.235, -10.626], [-2.467, 4.214, -10.479], [2.528, 4.226, -10.508], [-2.138, 6.403, -8.986], [-6.361, 6.306, -8.978], [-2.114, 2.076, -8.929], [-4.247, 2.124, -7.501], [-4.247, 6.372, -7.501], [0.0, 2.124, -7.501], [-4.247, 4.248, -6.048], [0.0, 0.0, -6.048], [0.0, 4.248, -6.048], [-6.371, 4.248, -4.501], [2.124, 4.248, -4.501], [-2.124, 4.248, -4.501], [-2.124, 6.372, -2.952], [-6.371, 6.372, -2.952], [-2.124, 2.124, -2.952], [-4.247, 2.124, -1.5], [-4.247, 6.372, -1.5], [0.0, 2.124, -1.5], [-4.247, 4.248, -0.047], [0.0, 0.0, -0.047], [0.0, 4.248, -0.047], [-6.371, 4.248, 1.5], [2.124, 4.248, 1.5], [-2.124, 4.248, 1.5], [-2.124, 6.372, 3.048], [-6.371, 6.372, 3.048], [-2.124, 2.124, 3.048], [-4.247, 2.124, 4.501], [-4.247, 6.372, 4.501], [0.0, 2.124, 4.501], [-4.247, 4.248, 5.954], [0.0, 0.0, 5.954], [0.0, 4.248, 5.954], [-6.371, 4.248, 7.501], [2.124, 4.248, 7.501], [-2.124, 4.248, 7.501], [-2.154, 6.367, 9.049], [-6.344, 6.364, 9.058], [-2.128, 2.139, 9.064], [-0.046, 6.312, 10.49], [0.024, 2.11, 10.495], [-4.236, 6.436, 10.568], [-4.407, 4.212, 11.908], [0.472, 4.183, 11.961], [3.75, 4.323, 12.061], [-2.345, 2.79, 13.838], [2.046, 4.486, 14.294], [-5.98, 6.257, 14.507], [-0.904, 4.78, 14.725], [-4.318, 4.16, 14.726], [-0.057, 2.088, 14.724], [-2.166, 6.957, 14.711], [-2.97, 1.87, 16.3], [-4.2, 6.831, 16.278], [-6.511, 4.698, 16.489], [-1.006, 3.572, 16.935], [1.581, 3.239, 16.916], [-1.285, 6.385, 17.169], [-0.516, 0.95, 17.319], [-3.504, 4.364, 17.346], [-0.076, 4.585, 19.124], [-3.248, 7.648, 18.886], [-2.322, 2.429, 19.107], [-5.456, 5.816, 18.793], [2.645, 4.148, 19.735], [-4.874, 3.18, 19.79], [0.54, 1.835, 19.772], [-2.704, 5.085, 19.925], [0.803, 5.631, 21.563], [-6.504, 4.556, 21.678], [-1.117, 3.406, 21.591], [-4.383, 6.611, 21.381], [-0.759, 0.76, 22.278], [-3.705, 3.992, 22.442], [1.665, 3.101, 22.238], [-1.83, 6.16, 22.364], [-2.211, 2.247, 24.372], [-5.321, 5.632, 23.987], [-0.328, 4.442, 23.977], [-3.567, 7.69, 24.147]]}}, {"contact_face": "(0001)", "contact_strains_percent": [6.2, -2.3], "area_angstrom2": 108.3, "formula": "As33In54P31Ti81", "electron_barrier_eV": -0.09, "hole_barrier_eV": 0.84, "interface_energy_J_per_m2": -1.29, "rough_electron_barriers_at_the_semiconductors_upper_and_lower_faces_from_the_field_in_its_middle_eV": [0.01, -0.19], "k_mesh": [4, 2, 1], "largest_force_eV_per_angstrom": 0.072, "relaxation_settled": true, "thickest_mixed_layer_angstrom": 3.5, "contact_atoms": 81, "contact_atoms_over_3.6_angstrom_from_the_semiconductors": 30, "structure_from_the_learned_potential": {"lattice_angstrom": [[4.247, 4.248, 0.0], [-12.742, 12.744, 0.0], [5.421, -2.46, 41.046]], "species": ["Ti", "Ti", "Ti", "Ti", "Ti", "Ti", "Ti", "Ti", "Ti", "Ti", "Ti", "Ti", "Ti", "Ti", "P", "P", "P", "P", "P", "Ti", "Ti", "Ti", "Ti", "Ti", "Ti", "Ti", "Ti", "Ti", "Ti", "Ti", "Ti", "P", "P", "As", "In", "Ti", "Ti", "In", "In", "In", "In", "In", "As", "As", "As", "As", "As", "As", "In", "In", "In", "In", "In", "In", "P", "P", "P", "P", "P", "P", "In", "In", "In", "In", "In", "In", "As", "As", "As", "As", "As", "As", "In", "In", "In", "In", "In", "In", "P", "P", "P", "P", "P", "P", "In", "In", "In", "In", "In", "In", "As", "As", "As", "As", "As", "As", "In", "In", "In", "In", "In", "In", "P", "P", "P", "P", "P", "P", "In", "In", "In", "In", "In", "In", "As", "As", "As", "As", "As", "As", "In", "In", "In", "In", "In", "In", "P", "P", "P", "P", "P", "P", "In", "In", "In", "In", "In", "In", "Ti", "As", "As", "Ti", "As", "Ti", "Ti", "Ti", "Ti", "Ti", "Ti", "Ti", "Ti", "Ti", "As", "As", "As", "As", "As", "Ti", "Ti", "Ti", "Ti", "Ti", "Ti", "Ti", "Ti", "Ti", "Ti", "Ti", "Ti", "Ti", "Ti", "Ti", "Ti", "Ti", "Ti", "Ti", "Ti", "Ti", "Ti", "Ti", "Ti", "Ti", "Ti", "Ti", "Ti", "Ti", "Ti", "Ti", "Ti", "Ti", "Ti", "Ti", "Ti", "Ti", "Ti", "Ti", "Ti", "Ti", "Ti"], "cartesian_positions_angstrom": [[0.562, 3.932, -17.602], [-3.298, 6.612, -17.537], [-4.618, 11.89, -17.24], [-6.086, 7.782, -17.374], [-1.246, 1.405, -17.158], [-2.287, 4.041, -17.068], [-11.206, 14.121, -17.029], [-8.299, 13.091, -16.82], [-8.421, 15.796, -16.969], [-1.225, 9.358, -17.034], [-0.381, 6.518, -17.059], [-9.918, 10.398, -16.883], [-7.065, 10.408, -16.85], [-3.927, 9.158, -16.777], [2.156, 3.542, -15.811], [-6.24, 12.484, -15.464], [-10.597, 12.366, -15.464], [-2.224, 7.624, -15.6], [-2.809, 10.944, -15.447], [-0.361, 3.079, -15.071], [1.321, 5.656, -14.922], [-8.148, 8.862, -14.779], [0.142, 8.169, -14.884], [-4.549, 6.886, -14.856], [-8.41, 11.645, -14.568], [-5.107, 10.352, -14.613], [-0.149, 0.365, -14.676], [-1.561, 5.545, -14.548], [-7.143, 14.545, -14.356], [-10.023, 14.508, -14.265], [-2.354, 9.219, -13.806], [0.042, 6.584, -12.997], [0.56, 2.001, -12.974], [-9.489, 10.306, -12.716], [-6.841, 10.272, -12.441], [-1.824, 2.224, -12.369], [0.262, 4.321, -12.3], [-3.93, 5.116, -12.281], [-4.372, 11.891, -12.092], [-4.484, 8.146, -12.197], [-8.523, 13.068, -11.974], [-8.401, 16.371, -12.003], [-2.074, 8.603, -10.807], [-1.834, 4.305, -10.702], [2.138, 4.37, -10.592], [-6.477, 8.393, -10.458], [-6.39, 12.607, -10.388], [-10.617, 12.736, -10.401], [-6.396, 10.534, -8.844], [-10.593, 10.581, -8.914], [-2.093, 6.478, -9.081], [-2.145, 10.462, -8.931], [2.108, 2.174, -8.946], [2.134, 6.472, -8.95], [-4.247, 10.62, -7.501], [-8.495, 10.62, -7.501], [0.0, 6.372, -7.501], [-4.247, 6.372, -7.501], [-8.495, 14.868, -7.501], [0.0, 2.124, -7.501], [-4.247, 12.744, -6.048], [-8.495, 12.744, -6.048], [0.0, 8.496, -6.048], [-4.247, 8.496, -6.048], [0.0, 0.0, -6.048], [0.0, 4.248, -6.048], [-6.371, 12.744, -4.501], [-10.618, 12.744, -4.501], [-2.124, 8.496, -4.501], [-6.371, 8.496, -4.501], [2.124, 4.248, -4.501], [-2.124, 4.248, -4.501], [-6.371, 10.62, -2.952], [-10.618, 10.62, -2.952], [-2.124, 6.372, -2.952], [-2.124, 10.62, -2.952], [2.124, 2.124, -2.952], [2.124, 6.372, -2.952], [-4.247, 10.62, -1.5], [-8.495, 10.62, -1.5], [0.0, 6.372, -1.5], [-4.247, 6.372, -1.5], [-8.495, 14.868, -1.5], [0.0, 2.124, -1.5], [-4.247, 12.744, -0.047], [-8.495, 12.744, -0.047], [0.0, 8.496, -0.047], [-4.247, 8.496, -0.047], [0.0, 0.0, -0.047], [0.0, 4.248, -0.047], [-6.371, 12.744, 1.5], [-10.618, 12.744, 1.5], [-2.124, 8.496, 1.5], [-6.371, 8.496, 1.5], [2.124, 4.248, 1.5], [-2.124, 4.248, 1.5], [-6.371, 10.62, 3.048], [-10.618, 10.62, 3.048], [-2.124, 6.372, 3.048], [-2.124, 10.62, 3.048], [2.124, 2.124, 3.048], [2.124, 6.372, 3.048], [-4.247, 10.62, 4.501], [-8.495, 10.62, 4.501], [0.0, 6.372, 4.501], [-4.247, 6.372, 4.501], [-8.495, 14.868, 4.501], [0.0, 2.124, 4.501], [-4.247, 12.744, 5.954], [-8.495, 12.744, 5.954], [0.0, 8.496, 5.954], [-4.247, 8.496, 5.954], [0.0, 0.0, 5.954], [0.0, 4.248, 5.954], [-6.371, 12.744, 7.501], [-10.618, 12.744, 7.501], [-2.124, 8.496, 7.501], [-6.371, 8.496, 7.501], [2.124, 4.248, 7.501], [-2.124, 4.248, 7.501], [-6.297, 10.577, 9.009], [-10.669, 10.648, 9.085], [-2.125, 6.352, 9.027], [-2.169, 10.658, 9.054], [2.095, 2.102, 9.042], [2.196, 6.389, 9.039], [-8.421, 10.759, 10.343], [-4.259, 6.291, 10.464], [0.05, 6.193, 10.43], [-4.262, 10.761, 10.54], [0.044, 2.158, 10.619], [-8.665, 14.851, 10.674], [-4.696, 13.012, 11.869], [-0.388, 8.143, 11.9], [-7.781, 12.664, 11.968], [3.91, 4.328, 12.084], [0.357, 4.28, 12.148], [-3.369, 9.225, 12.412], [-4.662, 6.487, 12.777], [-6.417, 8.304, 12.842], [-10.388, 11.897, 12.834], [-10.237, 14.432, 12.908], [-2.482, 5.281, 13.436], [-6.37, 14.023, 14.375], [2.359, 4.253, 14.576], [-2.309, 7.619, 14.688], [-7.813, 9.348, 14.688], [-0.653, 4.623, 14.858], [-2.938, 10.959, 14.782], [-4.986, 8.949, 14.83], [-8.713, 12.2, 14.799], [-11.712, 12.615, 14.854], [0.565, 2.385, 14.866], [-5.494, 11.495, 15.014], [-8.843, 14.758, 15.013], [1.082, 6.409, 15.258], [-4.716, 6.477, 15.378], [-2.969, 4.678, 16.272], [-1.139, 2.124, 16.822], [-7.078, 10.866, 17.019], [-10.719, 14.212, 16.874], [0.987, 4.204, 17.012], [-4.952, 13.035, 17.097], [-6.33, 8.023, 17.121], [-10.009, 11.426, 16.968], [-0.753, 6.791, 16.962], [-7.845, 13.724, 17.158], [-4.277, 10.236, 17.182], [3.782, 3.654, 17.112], [-3.418, 7.394, 17.323], [-1.553, 9.342, 17.204], [-7.589, 9.161, 19.39], [-8.527, 11.851, 19.264], [-3.932, 5.545, 19.306], [-4.668, 8.476, 19.514], [-5.531, 11.321, 19.407], [-6.334, 14.053, 19.457], [-11.518, 12.505, 19.27], [0.208, 2.413, 19.183], [-1.16, 4.866, 18.695], [-1.697, 7.651, 19.524], [-2.616, 10.569, 19.481], [-9.551, 14.619, 19.278], [2.541, 4.571, 19.368], [-3.021, 2.75, 19.164], [-7.128, 10.868, 21.646], [-8.238, 13.484, 21.452], [-3.197, 7.252, 21.797], [-4.295, 10.112, 21.835], [-4.87, 12.982, 21.694], [-10.186, 11.657, 21.559], [-11.196, 14.383, 21.616], [0.542, 4.364, 21.197], [-0.114, 7.106, 21.766], [-5.558, 5.308, 21.757], [-6.265, 7.962, 21.768], [-8.79, 16.175, 21.59], [-1.424, 2.048, 21.574], [-2.211, 4.69, 21.279]]}, "structure_relaxed_in_r2scan": {"lattice_angstrom": [[4.247, 4.248, 0.0], [-12.742, 12.744, 0.0], [5.412, -2.487, 41.021]], "species": ["Ti", "Ti", "Ti", "Ti", "Ti", "Ti", "Ti", "Ti", "Ti", "Ti", "Ti", "Ti", "Ti", "Ti", "P", "P", "P", "P", "P", "Ti", "Ti", "Ti", "Ti", "Ti", "Ti", "Ti", "Ti", "Ti", "Ti", "Ti", "Ti", "P", "P", "As", "In", "Ti", "Ti", "In", "In", "In", "In", "In", "As", "As", "As", "As", "As", "As", "In", "In", "In", "In", "In", "In", "P", "P", "P", "P", "P", "P", "In", "In", "In", "In", "In", "In", "As", "As", "As", "As", "As", "As", "In", "In", "In", "In", "In", "In", "P", "P", "P", "P", "P", "P", "In", "In", "In", "In", "In", "In", "As", "As", "As", "As", "As", "As", "In", "In", "In", "In", "In", "In", "P", "P", "P", "P", "P", "P", "In", "In", "In", "In", "In", "In", "As", "As", "As", "As", "As", "As", "In", "In", "In", "In", "In", "In", "P", "P", "P", "P", "P", "P", "In", "In", "In", "In", "In", "In", "Ti", "As", "As", "Ti", "As", "Ti", "Ti", "Ti", "Ti", "Ti", "Ti", "Ti", "Ti", "Ti", "As", "As", "As", "As", "As", "Ti", "Ti", "Ti", "Ti", "Ti", "Ti", "Ti", "Ti", "Ti", "Ti", "Ti", "Ti", "Ti", "Ti", "Ti", "Ti", "Ti", "Ti", "Ti", "Ti", "Ti", "Ti", "Ti", "Ti", "Ti", "Ti", "Ti", "Ti", "Ti", "Ti", "Ti", "Ti", "Ti", "Ti", "Ti", "Ti", "Ti", "Ti", "Ti", "Ti", "Ti", "Ti"], "cartesian_positions_angstrom": [[0.566, 4.011, -17.6], [-3.222, 6.516, -17.529], [-4.683, 11.795, -17.281], [-6.135, 7.888, -17.297], [-1.179, 1.417, -17.172], [-2.242, 3.979, -17.089], [-11.24, 14.17, -16.969], [-8.337, 13.143, -16.74], [-8.427, 15.768, -16.926], [-1.254, 9.505, -16.973], [-0.354, 6.607, -17.149], [-9.901, 10.329, -16.847], [-7.12, 10.441, -16.881], [-3.887, 9.076, -16.772], [2.149, 3.584, -15.782], [-6.268, 12.431, -15.466], [-10.578, 12.354, -15.501], [-2.18, 7.651, -15.624], [-2.86, 10.93, -15.394], [-0.379, 3.066, -15.063], [1.362, 5.786, -15.044], [-8.229, 8.861, -14.755], [0.219, 8.249, -14.919], [-4.537, 6.938, -14.801], [-8.441, 11.593, -14.567], [-5.173, 10.253, -14.639], [-0.089, 0.414, -14.707], [-1.522, 5.558, -14.643], [-7.148, 14.54, -14.397], [-9.984, 14.489, -14.311], [-2.346, 9.169, -13.77], [0.05, 6.607, -13.061], [0.617, 2.003, -12.949], [-9.514, 10.22, -12.71], [-6.865, 10.235, -12.447], [-1.804, 2.28, -12.44], [0.24, 4.344, -12.322], [-3.891, 5.232, -12.357], [-4.325, 11.813, -12.106], [-4.499, 8.203, -12.174], [-8.506, 13.042, -12.004], [-8.467, 16.36, -12.036], [-2.024, 8.59, -10.826], [-1.861, 4.338, -10.715], [2.119, 4.355, -10.587], [-6.499, 8.398, -10.417], [-6.375, 12.599, -10.391], [-10.639, 12.724, -10.441], [-6.399, 10.534, -8.84], [-10.584, 10.59, -8.931], [-2.096, 6.496, -9.081], [-2.132, 10.437, -8.948], [2.104, 2.154, -8.964], [2.134, 6.487, -8.983], [-4.247, 10.62, -7.501], [-8.495, 10.62, -7.501], [0.0, 6.372, -7.501], [-4.247, 6.372, -7.501], [-8.495, 14.868, -7.501], [0.0, 2.124, -7.501], [-4.247, 12.744, -6.048], [-8.495, 12.744, -6.048], [0.0, 8.496, -6.048], [-4.247, 8.496, -6.048], [0.0, 0.0, -6.048], [0.0, 4.248, -6.048], [-6.371, 12.744, -4.501], [-10.618, 12.744, -4.501], [-2.124, 8.496, -4.501], [-6.371, 8.496, -4.501], [2.124, 4.248, -4.501], [-2.124, 4.248, -4.501], [-6.371, 10.62, -2.952], [-10.618, 10.62, -2.952], [-2.124, 6.372, -2.952], [-2.124, 10.62, -2.952], [2.124, 2.124, -2.952], [2.124, 6.372, -2.952], [-4.247, 10.62, -1.5], [-8.495, 10.62, -1.5], [0.0, 6.372, -1.5], [-4.247, 6.372, -1.5], [-8.495, 14.868, -1.5], [0.0, 2.124, -1.5], [-4.247, 12.744, -0.047], [-8.495, 12.744, -0.047], [0.0, 8.496, -0.047], [-4.247, 8.496, -0.047], [0.0, 0.0, -0.047], [0.0, 4.248, -0.047], [-6.371, 12.744, 1.5], [-10.618, 12.744, 1.5], [-2.124, 8.496, 1.5], [-6.371, 8.496, 1.5], [2.124, 4.248, 1.5], [-2.124, 4.248, 1.5], [-6.371, 10.62, 3.048], [-10.618, 10.62, 3.048], [-2.124, 6.372, 3.048], [-2.124, 10.62, 3.048], [2.124, 2.124, 3.048], [2.124, 6.372, 3.048], [-4.247, 10.62, 4.501], [-8.495, 10.62, 4.501], [0.0, 6.372, 4.501], [-4.247, 6.372, 4.501], [-8.495, 14.868, 4.501], [0.0, 2.124, 4.501], [-4.247, 12.744, 5.954], [-8.495, 12.744, 5.954], [0.0, 8.496, 5.954], [-4.247, 8.496, 5.954], [0.0, 0.0, 5.954], [0.0, 4.248, 5.954], [-6.371, 12.744, 7.501], [-10.618, 12.744, 7.501], [-2.124, 8.496, 7.501], [-6.371, 8.496, 7.501], [2.124, 4.248, 7.501], [-2.124, 4.248, 7.501], [-6.315, 10.576, 9.027], [-10.654, 10.653, 9.084], [-2.121, 6.346, 9.049], [-2.151, 10.664, 9.073], [2.104, 2.093, 9.055], [2.21, 6.392, 9.057], [-8.434, 10.768, 10.371], [-4.248, 6.353, 10.489], [0.068, 6.184, 10.441], [-4.263, 10.806, 10.534], [0.048, 2.115, 10.639], [-8.621, 14.841, 10.625], [-4.713, 13.039, 11.932], [-0.424, 7.97, 12.117], [-7.809, 12.694, 11.996], [3.881, 4.266, 12.069], [0.438, 4.251, 12.114], [-3.528, 9.21, 12.407], [-4.698, 6.39, 12.794], [-6.451, 8.232, 12.882], [-10.42, 11.896, 12.864], [-10.344, 14.467, 12.964], [-2.438, 5.319, 13.368], [-6.381, 14.0, 14.341], [2.358, 4.263, 14.565], [-2.292, 7.591, 14.611], [-7.824, 9.346, 14.701], [-0.649, 4.637, 14.819], [-2.969, 10.905, 14.832], [-5.003, 8.943, 14.863], [-8.714, 12.168, 14.828], [-11.733, 12.56, 14.888], [0.535, 2.342, 14.814], [-5.604, 11.483, 14.98], [-8.884, 14.74, 15.016], [1.085, 6.461, 15.197], [-4.713, 6.444, 15.343], [-2.922, 4.696, 16.276], [-1.154, 2.1, 16.827], [-7.083, 10.814, 17.088], [-10.753, 14.218, 16.868], [0.951, 4.238, 16.978], [-4.944, 13.042, 17.087], [-6.329, 7.969, 17.12], [-10.051, 11.42, 16.963], [-0.718, 6.831, 16.958], [-7.811, 13.786, 17.181], [-4.255, 10.248, 17.23], [3.723, 3.672, 17.12], [-3.402, 7.454, 17.245], [-1.527, 9.372, 17.22], [-7.568, 9.153, 19.371], [-8.516, 11.887, 19.229], [-3.892, 5.541, 19.232], [-4.728, 8.487, 19.473], [-5.529, 11.376, 19.427], [-6.278, 14.104, 19.445], [-11.504, 12.524, 19.214], [0.237, 2.432, 19.183], [-1.144, 4.835, 18.681], [-1.772, 7.65, 19.501], [-2.613, 10.596, 19.523], [-9.649, 14.625, 19.281], [2.453, 4.635, 19.354], [-3.132, 2.8, 19.193], [-7.146, 10.918, 21.599], [-8.214, 13.555, 21.396], [-3.337, 7.284, 21.69], [-4.315, 10.12, 21.806], [-4.875, 13.014, 21.687], [-10.159, 11.746, 21.511], [-11.225, 14.44, 21.555], [0.559, 4.415, 21.261], [-0.072, 7.135, 21.728], [-5.558, 5.28, 21.661], [-6.287, 8.0, 21.748], [-8.769, 16.278, 21.45], [-1.455, 2.155, 21.516], [-2.12, 4.828, 21.267]]}}, {"contact_face": "(0001)", "contact_strains_percent": [2.3, -1.5], "area_angstrom2": 90.2, "formula": "As26In45P27Ti84", "electron_barrier_eV": -0.25, "hole_barrier_eV": 1.0, "interface_energy_J_per_m2": -1.16, "depth_of_the_deepest_atom_whose_bonding_differs_from_the_bulks_angstrom": 4.5, "k_mesh": [4, 2, 1], "largest_force_eV_per_angstrom": 0.101, "relaxation_settled": true, "thickest_mixed_layer_angstrom": 3.8, "contact_atoms": 84, "contact_atoms_over_3.6_angstrom_from_the_semiconductors": 37, "structure_from_the_learned_potential": {"lattice_angstrom": [[4.247, 4.248, 0.0], [-12.742, 8.496, 0.0], [-1.632, 0.8, 43.912]], "species": ["Ti", "Ti", "Ti", "Ti", "Ti", "Ti", "Ti", "Ti", "Ti", "Ti", "Ti", "Ti", "P", "P", "P", "P", "Ti", "Ti", "Ti", "Ti", "Ti", "Ti", "Ti", "Ti", "Ti", "As", "P", "Ti", "Ti", "Ti", "In", "In", "In", "In", "In", "As", "As", "As", "As", "As", "In", "In", "In", "In", "In", "P", "P", "P", "P", "P", "In", "In", "In", "In", "In", "As", "As", "As", "As", "As", "In", "In", "In", "In", "In", "P", "P", "P", "P", "P", "In", "In", "In", "In", "In", "As", "As", "As", "As", "As", "In", "In", "In", "In", "In", "P", "P", "P", "P", "P", "In", "In", "In", "In", "In", "As", "As", "As", "As", "As", "In", "In", "In", "In", "In", "P", "P", "P", "P", "P", "In", "In", "In", "Ti", "Ti", "In", "In", "Ti", "As", "P", "P", "Ti", "Ti", "Ti", "Ti", "Ti", "Ti", "Ti", "Ti", "As", "Ti", "As", "As", "As", "Ti", "Ti", "Ti", "Ti", "Ti", "Ti", "Ti", "Ti", "Ti", "Ti", "Ti", "Ti", "Ti", "Ti", "Ti", "Ti", "Ti", "Ti", "Ti", "Ti", "Ti", "Ti", "Ti", "Ti", "Ti", "Ti", "Ti", "Ti", "Ti", "Ti", "Ti", "Ti", "Ti", "Ti", "Ti", "Ti", "Ti", "Ti", "Ti", "Ti", "Ti", "Ti", "Ti", "Ti", "Ti", "Ti", "Ti", "Ti"], "cartesian_positions_angstrom": [[0.411, 4.243, -17.474], [-0.359, 6.932, -17.22], [-5.236, 5.438, -17.19], [-10.532, 7.192, -17.148], [-6.057, 8.48, -17.149], [-8.729, 9.325, -17.139], [-2.494, 4.725, -17.07], [3.578, 3.674, -17.03], [-7.885, 6.169, -16.975], [-1.619, 2.033, -16.925], [-3.227, 7.574, -16.915], [1.35, 1.725, -16.49], [1.743, 4.232, -15.454], [-7.081, 10.033, -15.402], [-1.586, 6.257, -15.241], [-5.99, 6.78, -15.218], [-0.718, 3.945, -14.959], [-8.029, 7.939, -14.779], [-4.908, 9.153, -14.71], [-6.238, 4.351, -14.662], [-3.376, 2.354, -14.645], [-3.834, 5.963, -14.474], [-0.645, 0.98, -14.487], [-9.11, 10.93, -14.465], [-10.676, 7.93, -14.348], [1.416, 1.829, -13.585], [-8.987, 6.6, -12.946], [1.341, 4.319, -12.914], [-1.448, 5.585, -12.781], [-6.575, 6.482, -12.692], [-1.425, 2.699, -12.469], [-4.335, 4.122, -12.345], [-3.855, 7.855, -12.299], [-8.503, 9.165, -12.09], [-8.48, 12.263, -11.936], [-6.207, 8.375, -10.745], [-2.251, 4.377, -10.556], [-6.3, 4.378, -10.554], [1.989, 4.234, -10.47], [-10.571, 8.5, -10.466], [-6.339, 10.567, -9.006], [-2.112, 6.499, -8.92], [-6.39, 6.487, -8.916], [2.099, 2.11, -8.914], [-2.111, 2.155, -8.955], [-8.495, 6.372, -7.501], [0.0, 6.372, -7.501], [-4.247, 6.372, -7.501], [-8.495, 10.62, -7.501], [0.0, 2.124, -7.501], [-8.495, 8.496, -6.048], [-4.247, 4.248, -6.048], [-4.247, 8.496, -6.048], [0.0, 0.0, -6.048], [0.0, 4.248, -6.048], [-10.618, 8.496, -4.501], [-6.371, 4.248, -4.501], [-6.371, 8.496, -4.501], [2.124, 4.248, -4.501], [-2.124, 4.248, -4.501], [-6.371, 10.62, -2.952], [-2.124, 6.372, -2.952], [-6.371, 6.372, -2.952], [2.124, 2.124, -2.952], [-2.124, 2.124, -2.952], [-8.495, 6.372, -1.5], [0.0, 6.372, -1.5], [-4.247, 6.372, -1.5], [-8.495, 10.62, -1.5], [0.0, 2.124, -1.5], [-8.495, 8.496, -0.047], [-4.247, 4.248, -0.047], [-4.247, 8.496, -0.047], [0.0, 0.0, -0.047], [0.0, 4.248, -0.047], [-10.618, 8.496, 1.5], [-6.371, 4.248, 1.5], [-6.371, 8.496, 1.5], [2.124, 4.248, 1.5], [-2.124, 4.248, 1.5], [-6.371, 10.62, 3.048], [-2.124, 6.372, 3.048], [-6.371, 6.372, 3.048], [2.124, 2.124, 3.048], [-2.124, 2.124, 3.048], [-8.495, 6.372, 4.501], [0.0, 6.372, 4.501], [-4.247, 6.372, 4.501], [-8.495, 10.62, 4.501], [0.0, 2.124, 4.501], [-8.495, 8.496, 5.954], [-4.247, 4.248, 5.954], [-4.247, 8.496, 5.954], [0.0, 0.0, 5.954], [0.0, 4.248, 5.954], [-10.618, 8.496, 7.501], [-6.371, 4.248, 7.501], [-6.371, 8.496, 7.501], [2.124, 4.248, 7.501], [-2.124, 4.248, 7.501], [-6.423, 10.634, 8.992], [-2.039, 6.376, 8.989], [-6.353, 6.373, 9.033], [2.037, 2.109, 9.018], [-2.001, 2.104, 9.179], [-4.153, 6.532, 10.377], [-0.005, 6.414, 10.533], [-8.593, 10.776, 10.508], [-8.587, 6.323, 10.496], [0.167, 1.62, 10.802], [-7.39, 8.575, 11.601], [-4.261, 4.487, 11.786], [-4.395, 8.481, 12.097], [-10.469, 10.341, 12.141], [-8.413, 12.458, 12.41], [-9.981, 7.236, 12.643], [-1.796, 3.817, 13.096], [0.188, 6.025, 12.925], [1.865, 4.172, 13.041], [-6.221, 5.469, 13.198], [-8.506, 10.181, 13.554], [-5.371, 7.17, 14.597], [-8.116, 5.602, 14.721], [-4.818, 4.272, 14.882], [-2.05, 1.542, 15.018], [0.269, 3.649, 15.044], [-9.757, 8.644, 15.059], [-6.728, 10.211, 15.165], [-9.669, 11.578, 15.16], [0.59, 1.085, 15.208], [-0.904, 6.04, 15.482], [-3.081, 7.538, 15.539], [-2.29, 3.937, 15.89], [-7.426, 7.821, 15.795], [-3.854, 5.705, 17.321], [-4.998, 8.475, 17.22], [-9.51, 7.004, 17.325], [-8.034, 12.164, 17.327], [-0.602, 2.185, 17.417], [-10.474, 10.132, 17.416], [1.644, 4.331, 17.49], [-1.788, 7.753, 17.679], [-6.704, 6.131, 17.507], [-3.434, 2.707, 17.726], [-7.745, 9.46, 17.68], [-1.073, 4.923, 17.934], [-5.911, 9.84, 19.769], [-3.203, 9.006, 19.795], [-7.989, 7.658, 19.784], [-5.199, 6.913, 19.684], [-2.404, 6.185, 19.935], [0.454, 5.497, 20.065], [3.314, 4.822, 19.815], [-4.531, 4.186, 19.838], [-1.734, 3.295, 19.954], [1.036, 2.702, 19.829], [-8.83, 10.598, 19.837], [-10.775, 8.382, 19.698], [-4.793, 8.507, 22.13], [-1.92, 7.822, 22.162], [-6.874, 6.399, 22.098], [-4.098, 5.706, 22.145], [-1.192, 4.936, 22.285], [1.791, 4.284, 22.23], [-8.151, 12.152, 22.117], [-3.336, 2.932, 22.232], [-0.449, 2.194, 22.25], [-10.375, 10.002, 22.14], [-7.567, 9.282, 22.156], [-9.642, 7.128, 22.115], [-5.922, 9.808, 24.529], [-3.199, 9.035, 24.458], [-8.018, 7.678, 24.459], [-5.29, 6.893, 24.485], [-2.574, 6.192, 24.407], [0.486, 5.518, 24.451], [3.437, 4.882, 24.586], [-4.593, 4.008, 24.514], [-1.792, 3.227, 24.551], [1.051, 2.76, 24.652], [-8.742, 10.635, 24.47], [-10.703, 8.412, 24.472]]}, "structure_relaxed_in_r2scan": {"lattice_angstrom": [[4.247, 4.248, 0.0], [-12.742, 8.496, 0.0], [-1.62, 0.737, 43.89]], "species": ["Ti", "Ti", "Ti", "Ti", "Ti", "Ti", "Ti", "Ti", "Ti", "Ti", "Ti", "Ti", "P", "P", "P", "P", "Ti", "Ti", "Ti", "Ti", "Ti", "Ti", "Ti", "Ti", "Ti", "As", "P", "Ti", "Ti", "Ti", "In", "In", "In", "In", "In", "As", "As", "As", "As", "As", "In", "In", "In", "In", "In", "P", "P", "P", "P", "P", "In", "In", "In", "In", "In", "As", "As", "As", "As", "As", "In", "In", "In", "In", "In", "P", "P", "P", "P", "P", "In", "In", "In", "In", "In", "As", "As", "As", "As", "As", "In", "In", "In", "In", "In", "P", "P", "P", "P", "P", "In", "In", "In", "In", "In", "As", "As", "As", "As", "As", "In", "In", "In", "In", "In", "P", "P", "P", "P", "P", "In", "In", "In", "Ti", "Ti", "In", "In", "Ti", "As", "P", "P", "Ti", "Ti", "Ti", "Ti", "Ti", "Ti", "Ti", "Ti", "As", "Ti", "As", "As", "As", "Ti", "Ti", "Ti", "Ti", "Ti", "Ti", "Ti", "Ti", "Ti", "Ti", "Ti", "Ti", "Ti", "Ti", "Ti", "Ti", "Ti", "Ti", "Ti", "Ti", "Ti", "Ti", "Ti", "Ti", "Ti", "Ti", "Ti", "Ti", "Ti", "Ti", "Ti", "Ti", "Ti", "Ti", "Ti", "Ti", "Ti", "Ti", "Ti", "Ti", "Ti", "Ti", "Ti", "Ti", "Ti", "Ti", "Ti", "Ti"], "cartesian_positions_angstrom": [[0.378, 4.308, -17.457], [-0.328, 7.03, -17.181], [-5.254, 5.482, -17.199], [-10.581, 7.295, -17.111], [-6.05, 8.471, -17.157], [-8.73, 9.355, -17.173], [-2.488, 4.795, -17.07], [3.573, 3.701, -17.054], [-7.918, 6.182, -16.946], [-1.596, 2.096, -16.932], [-3.222, 7.602, -16.936], [1.346, 1.795, -16.538], [1.749, 4.27, -15.472], [-7.073, 10.011, -15.418], [-1.578, 6.289, -15.209], [-5.981, 6.836, -15.214], [-0.678, 3.954, -14.91], [-8.054, 7.943, -14.769], [-4.942, 9.148, -14.638], [-6.273, 4.424, -14.719], [-3.375, 2.346, -14.622], [-3.83, 5.973, -14.516], [-0.66, 0.98, -14.474], [-9.09, 10.964, -14.488], [-10.661, 7.899, -14.319], [1.417, 1.894, -13.719], [-8.989, 6.624, -12.908], [1.366, 4.344, -12.926], [-1.427, 5.661, -12.726], [-6.562, 6.505, -12.703], [-1.406, 2.726, -12.462], [-4.294, 4.193, -12.371], [-3.844, 7.84, -12.331], [-8.522, 9.213, -12.095], [-8.527, 12.304, -11.94], [-6.225, 8.376, -10.742], [-2.247, 4.351, -10.514], [-6.285, 4.271, -10.57], [1.938, 4.194, -10.45], [-10.598, 8.499, -10.488], [-6.334, 10.562, -9.028], [-2.109, 6.462, -8.903], [-6.395, 6.434, -8.967], [2.1, 2.077, -8.913], [-2.113, 2.119, -8.967], [-8.495, 6.372, -7.501], [0.0, 6.372, -7.501], [-4.247, 6.372, -7.501], [-8.495, 10.62, -7.501], [0.0, 2.124, -7.501], [-8.495, 8.496, -6.048], [-4.247, 4.248, -6.048], [-4.247, 8.496, -6.048], [0.0, 0.0, -6.048], [0.0, 4.248, -6.048], [-10.618, 8.496, -4.501], [-6.371, 4.248, -4.501], [-6.371, 8.496, -4.501], [2.124, 4.248, -4.501], [-2.124, 4.248, -4.501], [-6.371, 10.62, -2.952], [-2.124, 6.372, -2.952], [-6.371, 6.372, -2.952], [2.124, 2.124, -2.952], [-2.124, 2.124, -2.952], [-8.495, 6.372, -1.5], [0.0, 6.372, -1.5], [-4.247, 6.372, -1.5], [-8.495, 10.62, -1.5], [0.0, 2.124, -1.5], [-8.495, 8.496, -0.047], [-4.247, 4.248, -0.047], [-4.247, 8.496, -0.047], [0.0, 0.0, -0.047], [0.0, 4.248, -0.047], [-10.618, 8.496, 1.5], [-6.371, 4.248, 1.5], [-6.371, 8.496, 1.5], [2.124, 4.248, 1.5], [-2.124, 4.248, 1.5], [-6.371, 10.62, 3.048], [-2.124, 6.372, 3.048], [-6.371, 6.372, 3.048], [2.124, 2.124, 3.048], [-2.124, 2.124, 3.048], [-8.495, 6.372, 4.501], [0.0, 6.372, 4.501], [-4.247, 6.372, 4.501], [-8.495, 10.62, 4.501], [0.0, 2.124, 4.501], [-8.495, 8.496, 5.954], [-4.247, 4.248, 5.954], [-4.247, 8.496, 5.954], [0.0, 0.0, 5.954], [0.0, 4.248, 5.954], [-10.618, 8.496, 7.501], [-6.371, 4.248, 7.501], [-6.371, 8.496, 7.501], [2.124, 4.248, 7.501], [-2.124, 4.248, 7.501], [-6.423, 10.635, 8.994], [-2.056, 6.374, 9.016], [-6.352, 6.372, 9.062], [1.991, 2.107, 9.033], [-1.992, 2.1, 9.195], [-4.176, 6.523, 10.424], [-0.006, 6.363, 10.538], [-8.588, 10.834, 10.46], [-8.605, 6.273, 10.512], [0.13, 1.669, 10.823], [-7.428, 8.606, 11.551], [-4.299, 4.455, 11.821], [-4.49, 8.462, 12.178], [-10.428, 10.315, 12.068], [-8.411, 12.42, 12.384], [-9.972, 7.247, 12.594], [-1.804, 3.884, 13.146], [0.234, 6.042, 12.936], [1.862, 4.142, 13.002], [-6.205, 5.519, 13.255], [-8.532, 10.209, 13.556], [-5.374, 7.184, 14.705], [-8.11, 5.583, 14.752], [-4.775, 4.272, 14.898], [-2.032, 1.516, 15.005], [0.289, 3.649, 15.037], [-9.798, 8.649, 15.02], [-6.677, 10.139, 15.104], [-9.683, 11.561, 15.196], [0.595, 1.079, 15.226], [-0.887, 6.003, 15.458], [-3.042, 7.475, 15.487], [-2.307, 3.921, 15.904], [-7.499, 7.818, 15.794], [-3.824, 5.731, 17.4], [-4.953, 8.517, 17.255], [-9.53, 6.974, 17.31], [-8.056, 12.204, 17.375], [-0.593, 2.163, 17.437], [-10.455, 10.101, 17.418], [1.624, 4.334, 17.523], [-1.793, 7.87, 17.654], [-6.682, 6.218, 17.567], [-3.47, 2.695, 17.742], [-7.691, 9.504, 17.659], [-1.072, 4.948, 17.933], [-5.875, 9.853, 19.77], [-3.207, 9.024, 19.776], [-8.009, 7.727, 19.783], [-5.167, 6.951, 19.696], [-2.368, 6.262, 19.909], [0.471, 5.509, 20.076], [3.339, 4.838, 19.824], [-4.494, 4.239, 19.813], [-1.725, 3.302, 19.922], [1.066, 2.689, 19.843], [-8.797, 10.615, 19.849], [-10.778, 8.378, 19.71], [-4.769, 8.512, 22.146], [-1.876, 7.846, 22.186], [-6.864, 6.416, 22.093], [-4.082, 5.721, 22.157], [-1.203, 4.93, 22.292], [1.805, 4.286, 22.237], [-8.137, 12.172, 22.139], [-3.329, 2.943, 22.219], [-0.452, 2.193, 22.231], [-10.351, 9.988, 22.14], [-7.526, 9.304, 22.178], [-9.631, 7.146, 22.121], [-5.89, 9.798, 24.534], [-3.191, 9.015, 24.46], [-8.027, 7.693, 24.449], [-5.295, 6.877, 24.482], [-2.567, 6.238, 24.399], [0.489, 5.541, 24.454], [3.458, 4.898, 24.618], [-4.551, 4.038, 24.544], [-1.776, 3.233, 24.537], [1.06, 2.746, 24.615], [-8.714, 10.65, 24.467], [-10.718, 8.388, 24.48]]}}, {"contact_face": "(0001)", "contact_strains_percent": [0.3, -3.5], "area_angstrom2": 108.3, "formula": "As31In54P31Ti85", "electron_barrier_eV": -0.08, "hole_barrier_eV": 0.83, "interface_energy_J_per_m2": -1.16, "rough_electron_barriers_at_the_semiconductors_upper_and_lower_faces_from_the_field_in_its_middle_eV": [0.0, -0.15], "k_mesh": [4, 2, 1], "largest_force_eV_per_angstrom": 0.057, "relaxation_settled": true, "thickest_mixed_layer_angstrom": 3.3, "contact_atoms": 85, "contact_atoms_over_3.6_angstrom_from_the_semiconductors": 32, "structure_from_the_learned_potential": {"lattice_angstrom": [[0.0, 8.496, 0.0], [-12.742, -4.248, 0.0], [-5.085, -5.133, 40.896]], "species": ["Ti", "Ti", "Ti", "Ti", "Ti", "Ti", "Ti", "Ti", "Ti", "Ti", "Ti", "Ti", "Ti", "Ti", "Ti", "P", "P", "P", "P", "P", "Ti", "Ti", "Ti", "Ti", "Ti", "Ti", "Ti", "Ti", "Ti", "Ti", "Ti", "P", "P", "Ti", "In", "Ti", "In", "Ti", "In", "In", "In", "In", "As", "As", "As", "As", "As", "As", "In", "In", "In", "In", "In", "In", "P", "P", "P", "P", "P", "P", "In", "In", "In", "In", "In", "In", "As", "As", "As", "As", "As", "As", "In", "In", "In", "In", "In", "In", "P", "P", "P", "P", "P", "P", "In", "In", "In", "In", "In", "In", "As", "As", "As", "As", "As", "As", "In", "In", "In", "In", "In", "In", "P", "P", "P", "P", "P", "P", "In", "In", "In", "In", "In", "In", "As", "As", "As", "As", "As", "As", "In", "In", "In", "In", "In", "In", "P", "P", "P", "P", "P", "P", "In", "In", "In", "In", "In", "In", "Ti", "As", "Ti", "As", "Ti", "Ti", "Ti", "Ti", "Ti", "Ti", "Ti", "As", "As", "Ti", "Ti", "As", "As", "As", "Ti", "Ti", "Ti", "Ti", "Ti", "Ti", "Ti", "Ti", "Ti", "Ti", "Ti", "Ti", "Ti", "Ti", "Ti", "Ti", "Ti", "Ti", "Ti", "Ti", "Ti", "Ti", "Ti", "Ti", "Ti", "Ti", "Ti", "Ti", "Ti", "Ti", "Ti", "Ti", "Ti", "Ti", "Ti", "Ti", "Ti", "Ti", "Ti", "Ti", "Ti", "Ti", "Ti", "Ti", "Ti"], "cartesian_positions_angstrom": [[-1.441, 7.539, -17.083], [-11.852, -1.016, -17.378], [-12.051, -3.608, -17.229], [-7.104, 4.131, -17.252], [-6.54, 1.422, -16.999], [-11.854, 1.592, -16.771], [-9.274, -2.138, -17.069], [-4.145, 0.349, -17.012], [-1.61, 4.677, -17.004], [-1.787, 2.012, -17.02], [-9.214, 0.901, -17.199], [-3.931, 6.167, -16.908], [-4.374, 3.314, -16.925], [-6.639, -1.448, -16.938], [-9.831, 3.693, -16.635], [-5.603, 5.105, -15.458], [-8.12, 2.489, -15.455], [-10.5, -0.364, -15.406], [-2.986, -0.718, -15.126], [-11.918, 3.461, -15.119], [-8.048, -0.03, -14.92], [-0.273, 3.538, -14.804], [-7.982, 5.23, -14.782], [-1.02, 6.246, -14.569], [-1.035, 0.79, -14.646], [-3.216, 4.575, -14.634], [-10.819, -2.861, -14.775], [-3.518, 1.762, -14.506], [-5.909, 2.81, -14.549], [-10.205, 1.894, -14.259], [-5.468, -1.109, -14.44], [-7.527, -1.49, -13.061], [-12.322, -2.241, -12.957], [-9.986, -1.09, -12.975], [-3.054, 6.741, -12.583], [-12.523, 3.904, -12.41], [-12.664, 0.808, -12.228], [-1.831, 2.171, -12.176], [-4.687, 0.693, -12.169], [-8.95, 4.114, -12.269], [-4.436, 3.869, -12.108], [-8.355, 1.084, -12.008], [-1.818, -0.046, -10.736], [-2.127, 4.154, -10.556], [-10.585, -0.043, -10.614], [-6.598, 4.326, -10.626], [-10.891, 4.179, -10.461], [-6.443, 0.259, -10.325], [-10.622, -2.152, -8.963], [-10.598, 2.08, -8.948], [-6.394, -2.066, -9.026], [-6.377, 2.374, -8.877], [-2.115, 6.393, -8.944], [-2.115, 2.063, -8.908], [-8.495, -2.124, -7.501], [-8.495, 2.124, -7.501], [-4.247, 6.372, -7.501], [-4.247, 2.124, -7.501], [0.0, 6.372, -7.501], [0.0, 2.124, -7.501], [-8.495, 0.0, -6.048], [-8.495, 4.248, -6.048], [-4.247, 0.0, -6.048], [-4.247, 4.248, -6.048], [0.0, 0.0, -6.048], [0.0, 4.248, -6.048], [-10.618, 0.0, -4.501], [-10.618, 4.248, -4.501], [-6.371, 0.0, -4.501], [-6.371, 4.248, -4.501], [-2.124, 0.0, -4.501], [-2.124, 4.248, -4.501], [-10.618, -2.124, -2.952], [-10.618, 2.124, -2.952], [-6.371, -2.124, -2.952], [-6.371, 2.124, -2.952], [-2.124, 6.372, -2.952], [-2.124, 2.124, -2.952], [-8.495, -2.124, -1.5], [-8.495, 2.124, -1.5], [-4.247, 6.372, -1.5], [-4.247, 2.124, -1.5], [0.0, 6.372, -1.5], [0.0, 2.124, -1.5], [-8.495, 0.0, -0.047], [-8.495, 4.248, -0.047], [-4.247, 0.0, -0.047], [-4.247, 4.248, -0.047], [0.0, 0.0, -0.047], [0.0, 4.248, -0.047], [-10.618, 0.0, 1.5], [-10.618, 4.248, 1.5], [-6.371, 0.0, 1.5], [-6.371, 4.248, 1.5], [-2.124, 0.0, 1.5], [-2.124, 4.248, 1.5], [-10.618, -2.124, 3.048], [-10.618, 2.124, 3.048], [-6.371, -2.124, 3.048], [-6.371, 2.124, 3.048], [-2.124, 6.372, 3.048], [-2.124, 2.124, 3.048], [-8.495, -2.124, 4.501], [-8.495, 2.124, 4.501], [-4.247, 6.372, 4.501], [-4.247, 2.124, 4.501], [0.0, 6.372, 4.501], [0.0, 2.124, 4.501], [-8.495, 0.0, 5.954], [-8.495, 4.248, 5.954], [-4.247, 0.0, 5.954], [-4.247, 4.248, 5.954], [0.0, 0.0, 5.954], [0.0, 4.248, 5.954], [-10.618, 0.0, 7.501], [-10.618, 4.248, 7.501], [-6.371, 0.0, 7.501], [-6.371, 4.248, 7.501], [-2.124, 0.0, 7.501], [-2.124, 4.248, 7.501], [-10.705, -2.109, 9.128], [-10.699, 2.128, 9.029], [-6.311, -2.117, 9.048], [-6.266, 2.111, 8.956], [-2.133, 6.344, 9.033], [-2.042, 2.154, 9.072], [-4.206, 2.077, 10.438], [-4.218, 6.342, 10.526], [-8.375, 2.195, 10.444], [-8.49, -2.006, 10.555], [-0.067, 6.058, 10.563], [-0.045, 2.207, 10.742], [-0.64, -0.212, 11.824], [-7.649, 4.279, 11.83], [-7.402, 0.117, 11.883], [-4.554, 4.147, 11.9], [-4.252, -0.008, 11.991], [-10.225, 1.079, 12.12], [-0.103, 4.176, 12.349], [-10.547, 4.218, 12.636], [-9.489, -1.922, 12.883], [-0.97, 5.897, 14.026], [-4.394, 2.044, 14.268], [-6.13, 4.838, 14.278], [-12.062, -3.072, 14.258], [-2.246, -0.372, 14.262], [-6.094, -0.252, 14.382], [-2.935, 4.457, 14.323], [-11.38, 2.434, 14.39], [-11.221, -0.525, 14.348], [-1.764, 2.181, 14.351], [-8.854, 0.558, 14.653], [-9.017, 4.086, 14.661], [-6.913, 2.329, 14.66], [-4.288, 6.574, 14.731], [-8.017, -1.956, 15.013], [-0.547, 3.885, 16.018], [-10.511, -1.952, 16.363], [-0.696, 6.728, 16.542], [-5.718, 3.669, 16.722], [-0.68, 1.044, 16.653], [-3.108, 2.537, 16.686], [-10.813, 0.903, 16.726], [-5.902, -1.899, 16.798], [-5.826, 1.033, 16.798], [-10.882, 3.864, 16.753], [-3.45, -0.34, 16.715], [-8.45, 2.334, 16.86], [-3.338, 5.278, 16.842], [-8.291, -0.403, 17.124], [-8.276, 5.028, 17.124], [-9.301, -1.898, 19.148], [-9.365, 0.941, 19.274], [-11.877, -0.612, 18.769], [-1.658, 2.445, 19.044], [-4.134, 1.05, 19.117], [-6.643, -0.424, 19.211], [-9.323, 3.699, 19.287], [-11.875, 2.29, 19.094], [-1.519, 5.204, 18.836], [-4.175, 3.774, 19.113], [-6.819, 2.375, 19.103], [-11.778, -3.336, 19.054], [-1.596, -0.447, 18.956], [-4.153, 6.682, 19.061], [-6.671, 5.209, 19.178], [-10.902, -1.94, 21.358], [-10.892, 0.82, 21.531], [-0.678, 3.938, 21.254], [-3.223, 2.356, 21.646], [-5.698, 0.975, 21.544], [-8.322, -0.506, 21.552], [-10.911, 3.652, 21.487], [-0.698, 6.768, 21.507], [-3.152, 5.192, 21.355], [-5.838, 3.856, 21.424], [-8.294, 2.316, 21.558], [-0.643, 1.133, 21.361], [-3.176, -0.392, 21.406], [-5.789, -1.882, 21.428], [-8.413, 5.212, 21.566]]}, "structure_relaxed_in_r2scan": {"lattice_angstrom": [[0.0, 8.496, 0.0], [-12.742, -4.248, 0.0], [-4.991, -5.047, 40.931]], "species": ["Ti", "Ti", "Ti", "Ti", "Ti", "Ti", "Ti", "Ti", "Ti", "Ti", "Ti", "Ti", "Ti", "Ti", "Ti", "P", "P", "P", "P", "P", "Ti", "Ti", "Ti", "Ti", "Ti", "Ti", "Ti", "Ti", "Ti", "Ti", "Ti", "P", "P", "Ti", "In", "Ti", "In", "Ti", "In", "In", "In", "In", "As", "As", "As", "As", "As", "As", "In", "In", "In", "In", "In", "In", "P", "P", "P", "P", "P", "P", "In", "In", "In", "In", "In", "In", "As", "As", "As", "As", "As", "As", "In", "In", "In", "In", "In", "In", "P", "P", "P", "P", "P", "P", "In", "In", "In", "In", "In", "In", "As", "As", "As", "As", "As", "As", "In", "In", "In", "In", "In", "In", "P", "P", "P", "P", "P", "P", "In", "In", "In", "In", "In", "In", "As", "As", "As", "As", "As", "As", "In", "In", "In", "In", "In", "In", "P", "P", "P", "P", "P", "P", "In", "In", "In", "In", "In", "In", "Ti", "As", "Ti", "As", "Ti", "Ti", "Ti", "Ti", "Ti", "Ti", "Ti", "As", "As", "Ti", "Ti", "As", "As", "As", "Ti", "Ti", "Ti", "Ti", "Ti", "Ti", "Ti", "Ti", "Ti", "Ti", "Ti", "Ti", "Ti", "Ti", "Ti", "Ti", "Ti", "Ti", "Ti", "Ti", "Ti", "Ti", "Ti", "Ti", "Ti", "Ti", "Ti", "Ti", "Ti", "Ti", "Ti", "Ti", "Ti", "Ti", "Ti", "Ti", "Ti", "Ti", "Ti", "Ti", "Ti", "Ti", "Ti", "Ti", "Ti"], "cartesian_positions_angstrom": [[-1.444, 7.518, -17.248], [-11.847, -1.085, -17.424], [-12.102, -3.619, -17.207], [-7.088, 4.147, -17.239], [-6.752, 1.498, -17.272], [-11.91, 1.526, -16.791], [-9.261, -2.252, -17.092], [-4.472, 0.395, -16.908], [-1.668, 4.596, -17.001], [-1.924, 1.834, -16.995], [-9.313, 0.829, -17.298], [-3.828, 6.166, -16.73], [-4.397, 3.289, -17.032], [-6.589, -1.538, -16.986], [-9.846, 3.589, -16.731], [-5.542, 5.022, -15.406], [-8.15, 2.478, -15.437], [-10.456, -0.433, -15.444], [-2.905, -0.512, -15.269], [-11.946, 3.396, -15.106], [-7.969, -0.066, -15.052], [-0.17, 3.558, -14.816], [-7.924, 5.26, -14.749], [-1.167, 6.204, -14.723], [-0.959, 0.849, -14.672], [-3.131, 4.306, -14.655], [-10.777, -2.956, -14.782], [-3.526, 1.679, -14.292], [-5.882, 2.622, -14.714], [-10.231, 1.828, -14.259], [-5.392, -1.142, -14.405], [-7.5, -1.457, -13.114], [-12.26, -2.24, -12.953], [-10.003, -1.072, -13.024], [-2.944, 6.705, -12.625], [-12.577, 3.911, -12.426], [-12.663, 0.797, -12.326], [-1.8, 2.196, -12.151], [-4.609, 0.557, -12.021], [-9.05, 4.121, -12.335], [-4.458, 3.69, -12.167], [-8.334, 1.067, -12.053], [-1.846, -0.017, -10.691], [-2.09, 4.21, -10.584], [-10.599, -0.055, -10.627], [-6.598, 4.293, -10.699], [-10.897, 4.163, -10.461], [-6.489, 0.221, -10.303], [-10.62, -2.157, -8.988], [-10.597, 2.055, -8.972], [-6.397, -2.127, -9.041], [-6.378, 2.374, -8.899], [-2.121, 6.387, -8.938], [-2.106, 2.108, -8.92], [-8.495, -2.124, -7.501], [-8.495, 2.124, -7.501], [-4.247, 6.372, -7.501], [-4.247, 2.124, -7.501], [0.0, 6.372, -7.501], [0.0, 2.124, -7.501], [-8.495, 0.0, -6.048], [-8.495, 4.248, -6.048], [-4.247, 0.0, -6.048], [-4.247, 4.248, -6.048], [0.0, 0.0, -6.048], [0.0, 4.248, -6.048], [-10.618, 0.0, -4.501], [-10.618, 4.248, -4.501], [-6.371, 0.0, -4.501], [-6.371, 4.248, -4.501], [-2.124, 0.0, -4.501], [-2.124, 4.248, -4.501], [-10.618, -2.124, -2.952], [-10.618, 2.124, -2.952], [-6.371, -2.124, -2.952], [-6.371, 2.124, -2.952], [-2.124, 6.372, -2.952], [-2.124, 2.124, -2.952], [-8.495, -2.124, -1.5], [-8.495, 2.124, -1.5], [-4.247, 6.372, -1.5], [-4.247, 2.124, -1.5], [0.0, 6.372, -1.5], [0.0, 2.124, -1.5], [-8.495, 0.0, -0.047], [-8.495, 4.248, -0.047], [-4.247, 0.0, -0.047], [-4.247, 4.248, -0.047], [0.0, 0.0, -0.047], [0.0, 4.248, -0.047], [-10.618, 0.0, 1.5], [-10.618, 4.248, 1.5], [-6.371, 0.0, 1.5], [-6.371, 4.248, 1.5], [-2.124, 0.0, 1.5], [-2.124, 4.248, 1.5], [-10.618, -2.124, 3.048], [-10.618, 2.124, 3.048], [-6.371, -2.124, 3.048], [-6.371, 2.124, 3.048], [-2.124, 6.372, 3.048], [-2.124, 2.124, 3.048], [-8.495, -2.124, 4.501], [-8.495, 2.124, 4.501], [-4.247, 6.372, 4.501], [-4.247, 2.124, 4.501], [0.0, 6.372, 4.501], [0.0, 2.124, 4.501], [-8.495, 0.0, 5.954], [-8.495, 4.248, 5.954], [-4.247, 0.0, 5.954], [-4.247, 4.248, 5.954], [0.0, 0.0, 5.954], [0.0, 4.248, 5.954], [-10.618, 0.0, 7.501], [-10.618, 4.248, 7.501], [-6.371, 0.0, 7.501], [-6.371, 4.248, 7.501], [-2.124, 0.0, 7.501], [-2.124, 4.248, 7.501], [-10.7, -2.109, 9.15], [-10.667, 2.138, 9.035], [-6.286, -2.12, 9.076], [-6.263, 2.112, 8.97], [-2.143, 6.336, 9.06], [-2.066, 2.156, 9.074], [-4.219, 2.064, 10.449], [-4.214, 6.31, 10.586], [-8.366, 2.21, 10.458], [-8.475, -2.001, 10.554], [-0.036, 6.176, 10.544], [-0.061, 2.208, 10.722], [-0.698, -0.155, 11.865], [-7.678, 4.288, 11.874], [-7.38, 0.09, 11.923], [-4.533, 4.099, 11.977], [-4.207, -0.004, 12.031], [-10.15, 1.094, 12.158], [0.044, 4.252, 12.208], [-10.627, 4.278, 12.72], [-9.525, -1.912, 12.89], [-1.002, 5.773, 14.014], [-4.424, 2.004, 14.362], [-6.192, 4.837, 14.286], [-12.145, -3.068, 14.331], [-2.254, -0.471, 14.291], [-6.098, -0.273, 14.434], [-2.985, 4.379, 14.45], [-11.402, 2.367, 14.409], [-11.247, -0.556, 14.353], [-1.837, 2.058, 14.541], [-8.908, 0.558, 14.68], [-8.996, 3.971, 14.662], [-6.904, 2.29, 14.69], [-4.312, 6.504, 14.813], [-8.058, -1.975, 15.024], [-0.556, 3.817, 16.055], [-10.553, -2.0, 16.386], [-0.652, 6.649, 16.57], [-5.671, 3.686, 16.701], [-0.592, 0.986, 16.794], [-3.115, 2.52, 16.814], [-10.799, 0.894, 16.816], [-5.924, -1.884, 16.9], [-5.792, 1.05, 16.888], [-10.842, 3.788, 16.779], [-3.495, -0.356, 16.76], [-8.404, 2.302, 16.912], [-3.314, 5.317, 16.996], [-8.323, -0.404, 17.12], [-8.316, 5.0, 17.143], [-9.297, -1.843, 19.135], [-9.294, 0.967, 19.361], [-11.872, -0.653, 18.811], [-1.714, 2.491, 19.165], [-4.076, 1.034, 19.139], [-6.671, -0.424, 19.206], [-9.3, 3.686, 19.308], [-11.884, 2.379, 19.09], [-1.41, 5.173, 18.912], [-4.223, 3.74, 19.113], [-6.803, 2.415, 19.176], [-11.635, -3.34, 19.005], [-1.654, -0.562, 18.919], [-4.225, 6.727, 19.202], [-6.681, 5.231, 19.189], [-10.899, -1.931, 21.322], [-10.95, 0.826, 21.47], [-0.702, 3.884, 21.38], [-3.358, 2.385, 21.668], [-5.701, 0.906, 21.509], [-8.304, -0.454, 21.567], [-10.866, 3.631, 21.514], [-0.717, 6.747, 21.497], [-3.093, 5.135, 21.351], [-5.779, 3.906, 21.421], [-8.348, 2.382, 21.653], [-0.635, 1.03, 21.207], [-3.15, -0.316, 21.44], [-5.914, -1.892, 21.531], [-8.416, 5.166, 21.644]]}}], "notes_on_the_results": {"notes": ["in cells 1, 2, 3 and 4 the two interfaces together are rich in the semiconductor's anions, as the search could choose among a face's endings and add atoms; a real contact with fewer to draw on could have another barrier", "at electron barriers under 0.10 eV the Fermi level is inside r²SCAN's own conduction band, whose electrons may hold the barrier up", "in all of its cells the two crystals have mixed, so the interface isn't abrupt: the barrier there is that of the mixed layer found, and not of the contact's own crystal and face, and the interface energy includes the heat of that reaction, as far as this thin cell and short search let it go", "the search could add or remove atoms at the chemical potentials given, as if from a reservoir, and the interface energy includes what that gained; had the two crystals been their only source, with pure elements left over or the alloy's proportions shifted, the same cells would give −0.96 J/m², or less if those elements reacted in turn", "along (001) this ordered alloy is a stack of pure planes, and the search tried only three of each face's four endings, so which parent compound's layer meets the contact, and a surplus of up to a plane, may come from that limit or from only a slight preference"]}, "run_times": ["structure search with the learned potential PET-MAD, 4 runs (103 to 201 atoms): 568 to 1,254 s each on 16 vCPUs (AMD EPYC).", "r²SCAN relaxation in our DFT code (103 atoms): 133 s on 16 vCPUs (AMD EPYC).", "r²SCAN single point in our DFT code (103 atoms): 2,492 s on 16 vCPUs (Intel Xeon).", "r²SCAN relaxation in our DFT code, 3 runs (182 to 201 atoms): 376 to 801 s each on 60 vCPUs (AMD EPYC, Intel Xeon).", "r²SCAN single point in our DFT code, 3 runs (182 to 201 atoms): 118 to 235 s each on 60 vCPUs (AMD EPYC)."]}